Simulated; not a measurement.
{"material": "amorphous Zr₀.₆Y₀.₄O₁.₈ on 4H-SiC", "family": "amorphous insulators on GaN and silicon carbide", "design": {"channel": "4H-SiC", "host": "Zr", "guest": "Y", "share": 0.4, "nitrogen": 0}, "what": "one periodic stack of amorphous Zr₀.₆Y₀.₄O₁.₈ and 4H-SiC(0001), with two interfaces", "formula": "Y14Zr21C120H24O75Si120", "method": "Quenched from the melt with the learned potential PET-MAD, and partly relaxed in r²SCAN with the channel's inner planes held. The barriers use this stack's line-up, HSE06 edges for the channel, and dielectric-dependent PBE0 edges for the vibrating glass. The channel is two mirrored halves, whose backs are capped with hydrogen and face each other across a gap.", "check_against_measurements": {"summary": "Barriers for holes were compared with 18 photoemission values from three groups, mostly of simple oxides on GaN. A change of insulator within one group's values was 0.63 eV off, against 1.03 eV for predicting no change, but among the metal oxides alone it was hardly better than predicting no change. Barriers for electrons failed the same check (1.6 eV off, no better than no change), and oxynitrides, the interface's own dipole and the other properties are unchecked.", "properties": {"barrier for holes": {"bar": "missed, with an error in a change of 0.63 eV, where 0.5 was allowed and predicting no change gives 1.03", "least_change_taken_as_resolved": "0.65 eV"}}, "failed": {"barrier for electrons": "an error in a change of 1.63 eV, against a bar of 0.50 and 1.60 for predicting no change"}}, "known_limit": "Against 12 measured cases on GaN and SiC, ten of this method's conduction edges were within about 0.8 eV, as often high as low. MgO's was about 3 eV too low, and that of an oxide of Al and Ti 1.5 eV too high. So a change in the barrier for electrons between insulators was no better than predicting none.", "caveats": ["By our own rule, a cell is partly crystallised if its cations' strongest Bragg peak is over half a perfect crystal's. Glassy ones have 0.15 to 0.4 of it, and some lie between.", "The hybrid's gaps of these glasses can miss those of real films by about 2 eV either way. Silica's is 9.9 eV against a measured 8.9 (Afanas'ev and Stesmans, 2000), and MgO's barriers on GaN are 2.3 eV for holes and 0.1 for electrons, against a measured 1.2 and 2.8 (Supardan and colleagues, 2019)."], "quench_ps": 13.8, "partly_crystallised": false, "strongest_bragg_peak_of_the_cations": 0.49, "barriers_ev": {"electrons": 0.11, "holes": 2.442}, "r2scan_gap_at_one_k_point_ev": 2.72, "largest_force_left_ev_angstrom": 0.061, "structure_from_learned_potential": {"lattice_angstrom": [[9.228, 5.328, 0.0], [-9.228, 5.328, 0.0], [0.0, 0.0, 44.884]], "sites_fractional": [["Si", 0.0033, 0.5097, 0.6114], ["Si", 0.168, 0.8412, 0.6108], ["Si", 0.9964, 0.0013, 0.6118], ["Si", 0.1706, 0.3396, 0.61], ["Si", 0.3332, 0.668, 0.6101], ["Si", 0.3337, 0.1729, 0.6086], ["Si", 0.501, 0.5027, 0.6112], ["Si", 0.6636, 0.8343, 0.6111], ["Si", 0.4945, 0.003, 0.6115], ["Si", 0.6694, 0.3346, 0.6124], ["Si", 0.8302, 0.6696, 0.6112], ["Si", 0.8356, 0.1713, 0.6101], ["C", 0.1693, 0.6736, 0.5968], ["C", 0.3321, 0.0042, 0.5959], ["C", 0.1629, 0.1685, 0.5967], ["C", 0.3356, 0.5037, 0.5961], ["C", 0.4981, 0.8365, 0.5976], ["C", 0.5039, 0.3381, 0.5969], ["C", 0.6654, 0.6691, 0.5966], ["C", 0.8319, 0.0015, 0.5969], ["C", 0.6655, 0.1671, 0.5972], ["C", 0.8338, 0.5037, 0.5975], ["C", 0.9989, 0.8361, 0.5976], ["C", 0.0027, 0.3405, 0.5972], ["Si", 0.1671, 0.6679, 0.5546], ["Si", 0.3332, 0.0004, 0.5542], ["Si", 0.1652, 0.1665, 0.5545], ["Si", 0.3339, 0.5007, 0.5543], ["Si", 0.4998, 0.834, 0.5548], ["Si", 0.5015, 0.3346, 0.5547], ["Si", 0.6663, 0.6668, 0.5547], ["Si", 0.833, 1.0, 0.5547], ["Si", 0.6661, 0.1666, 0.5549], ["Si", 0.8331, 0.5004, 0.5551], ["Si", 0.9997, 0.8338, 0.5549], ["Si", 0.0004, 0.3348, 0.5548], ["C", 0.1667, 0.5, 0.5406], ["C", 0.3333, 0.8333, 0.5406], ["C", 0.1667, 1.0, 0.5406], ["C", 0.3333, 0.3333, 0.5406], ["C", 0.5, 0.6667, 0.5406], ["C", 0.5, 0.1667, 0.5406], ["C", 0.6667, 0.5, 0.5406], ["C", 0.8333, 0.8333, 0.5406], ["C", 0.6667, 1.0, 0.5406], ["C", 0.8333, 0.3333, 0.5406], ["C", 0.0, 0.6667, 0.5406], ["C", 0.0, 0.1667, 0.5406], ["Si", 0.1667, 0.5, 0.4984], ["Si", 0.3333, 0.8333, 0.4984], ["Si", 0.1667, 1.0, 0.4984], ["Si", 0.3333, 0.3333, 0.4984], ["Si", 0.5, 0.6667, 0.4984], ["Si", 0.5, 0.1667, 0.4984], ["Si", 0.6667, 0.5, 0.4984], ["Si", 0.8333, 0.8333, 0.4984], ["Si", 0.6667, 1.0, 0.4984], ["Si", 0.8333, 0.3333, 0.4984], ["Si", 0.0, 0.6667, 0.4984], ["Si", 0.0, 0.1667, 0.4984], ["C", 0.1667, 0.6667, 0.4843], ["C", 0.3333, 0.0, 0.4843], ["C", 0.1667, 0.1667, 0.4843], ["C", 0.3333, 0.5, 0.4843], ["C", 0.5, 0.8333, 0.4843], ["C", 0.5, 0.3333, 0.4843], ["C", 0.6667, 0.6667, 0.4843], ["C", 0.8333, 0.0, 0.4843], ["C", 0.6667, 0.1667, 0.4843], ["C", 0.8333, 0.5, 0.4843], ["C", 0.0, 0.8333, 0.4843], ["C", 0.0, 0.3333, 0.4843], ["Si", 0.1667, 0.6667, 0.4423], ["Si", 0.3333, 0.0, 0.4423], ["Si", 0.1667, 0.1667, 0.4423], ["Si", 0.3333, 0.5, 0.4423], ["Si", 0.5, 0.8333, 0.4423], ["Si", 0.5, 0.3333, 0.4423], ["Si", 0.6667, 0.6667, 0.4423], ["Si", 0.8333, 0.0, 0.4423], ["Si", 0.6667, 0.1667, 0.4423], ["Si", 0.8333, 0.5, 0.4423], ["Si", 0.0, 0.8333, 0.4423], ["Si", 0.0, 0.3333, 0.4423], ["C", 1.0, 0.5, 0.4284], ["C", 0.1667, 0.8333, 0.4284], ["C", 0.0, 0.0, 0.4284], ["C", 0.1667, 0.3333, 0.4284], ["C", 0.3333, 0.6667, 0.4284], ["C", 0.3333, 0.1667, 0.4284], ["C", 0.5, 0.5, 0.4284], ["C", 0.6667, 0.8333, 0.4284], ["C", 0.5, 1.0, 0.4284], ["C", 0.6667, 0.3333, 0.4284], ["C", 0.8333, 0.6667, 0.4284], ["C", 0.8333, 0.1667, 0.4284], ["Si", 1.0, 0.5, 0.3862], ["Si", 0.1667, 0.8333, 0.3862], ["Si", 0.0, 0.0, 0.3862], ["Si", 0.1667, 0.3333, 0.3862], ["Si", 0.3333, 0.6667, 0.3862], ["Si", 0.3333, 0.1667, 0.3862], ["Si", 0.5, 0.5, 0.3862], ["Si", 0.6667, 0.8333, 0.3862], ["Si", 0.5, 1.0, 0.3862], ["Si", 0.6667, 0.3333, 0.3862], ["Si", 0.8333, 0.6667, 0.3862], ["Si", 0.8333, 0.1667, 0.3862], ["C", 0.1667, 0.6667, 0.3721], ["C", 0.3333, 0.0, 0.3721], ["C", 0.1667, 0.1667, 0.3721], ["C", 0.3333, 0.5, 0.3721], ["C", 0.5, 0.8333, 0.3721], ["C", 0.5, 0.3333, 0.3721], ["C", 0.6667, 0.6667, 0.3721], ["C", 0.8333, 0.0, 0.3721], ["C", 0.6667, 0.1667, 0.3721], ["C", 0.8333, 0.5, 0.3721], ["C", 0.0, 0.8333, 0.3721], ["C", 0.0, 0.3333, 0.3721], ["H", 0.1667, 0.6667, 0.3483], ["H", 0.3333, 0.0, 0.3483], ["H", 0.1667, 0.1667, 0.3483], ["H", 0.3333, 0.5, 0.3483], ["H", 0.5, 0.8333, 0.3483], ["H", 0.5, 0.3333, 0.3483], ["H", 0.6667, 0.6667, 0.3483], ["H", 0.8333, 0.0, 0.3483], ["H", 0.6667, 0.1667, 0.3483], ["H", 0.8333, 0.5, 0.3483], ["H", 0.0, 0.8333, 0.3483], ["H", 0.0, 0.3333, 0.3483], ["Si", 0.0002, 0.504, 0.0006], ["Si", 0.1652, 0.836, 0.0002], ["Si", 0.0034, 0.006, 0.0005], ["Si", 0.1682, 0.3402, 0.9997], ["Si", 0.333, 0.6698, 0.0016], ["Si", 0.3343, 0.1698, 0.9992], ["Si", 0.5045, 0.5002, 0.9993], ["Si", 0.668, 0.8343, 0.9986], ["Si", 0.497, 0.9984, 0.9998], ["Si", 0.6712, 0.336, 0.0003], ["Si", 0.8347, 0.6692, 0.9987], ["Si", 0.8309, 0.1669, 0.9981], ["C", 0.1667, 0.67, 0.0147], ["C", 0.333, 0.0027, 0.0135], ["C", 0.1695, 0.1726, 0.0136], ["C", 0.3363, 0.5028, 0.0136], ["C", 0.5024, 0.8352, 0.0139], ["C", 0.5011, 0.3335, 0.0138], ["C", 0.6677, 0.6687, 0.0132], ["C", 0.8336, 0.0019, 0.013], ["C", 0.6656, 0.1653, 0.0135], ["C", 0.8349, 0.504, 0.0143], ["C", 0.0002, 0.8371, 0.0138], ["C", 0.9984, 0.334, 0.0131], ["Si", 0.1664, 0.6673, 0.0564], ["Si", 0.3335, 0.0008, 0.0559], ["Si", 0.1674, 0.1679, 0.056], ["Si", 0.334, 0.5003, 0.0559], ["Si", 0.501, 0.8338, 0.0561], ["Si", 0.5001, 0.3332, 0.0559], ["Si", 0.6669, 0.6671, 0.0556], ["Si", 0.833, 0.0002, 0.0556], ["Si", 0.6666, 0.1662, 0.0557], ["Si", 0.8335, 0.501, 0.056], ["Si", 0.9998, 0.8337, 0.0559], ["Si", 0.9992, 0.3329, 0.0557], ["C", 0.1667, 0.5, 0.07], ["C", 0.3333, 0.8333, 0.07], ["C", 0.1667, 1.0, 0.07], ["C", 0.3333, 0.3333, 0.07], ["C", 0.5, 0.6667, 0.07], ["C", 0.5, 0.1667, 0.07], ["C", 0.6667, 0.5, 0.07], ["C", 0.8333, 0.8333, 0.07], ["C", 0.6667, 1.0, 0.07], ["C", 0.8333, 0.3333, 0.07], ["C", 0.0, 0.6667, 0.07], ["C", 0.0, 0.1667, 0.07], ["Si", 0.1667, 0.5, 0.1122], ["Si", 0.3333, 0.8333, 0.1122], ["Si", 0.1667, 1.0, 0.1122], ["Si", 0.3333, 0.3333, 0.1122], ["Si", 0.5, 0.6667, 0.1122], ["Si", 0.5, 0.1667, 0.1122], ["Si", 0.6667, 0.5, 0.1122], ["Si", 0.8333, 0.8333, 0.1122], ["Si", 0.6667, 1.0, 0.1122], ["Si", 0.8333, 0.3333, 0.1122], ["Si", 0.0, 0.6667, 0.1122], ["Si", 0.0, 0.1667, 0.1122], ["C", 0.1667, 0.6667, 0.1262], ["C", 0.3333, 0.0, 0.1262], ["C", 0.1667, 0.1667, 0.1262], ["C", 0.3333, 0.5, 0.1262], ["C", 0.5, 0.8333, 0.1262], ["C", 0.5, 0.3333, 0.1262], ["C", 0.6667, 0.6667, 0.1262], ["C", 0.8333, 0.0, 0.1262], ["C", 0.6667, 0.1667, 0.1262], ["C", 0.8333, 0.5, 0.1262], ["C", 0.0, 0.8333, 0.1262], ["C", 0.0, 0.3333, 0.1262], ["Si", 0.1667, 0.6667, 0.1683], ["Si", 0.3333, 0.0, 0.1683], ["Si", 0.1667, 0.1667, 0.1683], ["Si", 0.3333, 0.5, 0.1683], ["Si", 0.5, 0.8333, 0.1683], ["Si", 0.5, 0.3333, 0.1683], ["Si", 0.6667, 0.6667, 0.1683], ["Si", 0.8333, 0.0, 0.1683], ["Si", 0.6667, 0.1667, 0.1683], ["Si", 0.8333, 0.5, 0.1683], ["Si", 0.0, 0.8333, 0.1683], ["Si", 0.0, 0.3333, 0.1683], ["C", 1.0, 0.5, 0.1822], ["C", 0.1667, 0.8333, 0.1822], ["C", 0.0, 0.0, 0.1822], ["C", 0.1667, 0.3333, 0.1822], ["C", 0.3333, 0.6667, 0.1822], ["C", 0.3333, 0.1667, 0.1822], ["C", 0.5, 0.5, 0.1822], ["C", 0.6667, 0.8333, 0.1822], ["C", 0.5, 1.0, 0.1822], ["C", 0.6667, 0.3333, 0.1822], ["C", 0.8333, 0.6667, 0.1822], ["C", 0.8333, 0.1667, 0.1822], ["Si", 1.0, 0.5, 0.2244], ["Si", 0.1667, 0.8333, 0.2244], ["Si", 0.0, 0.0, 0.2244], ["Si", 0.1667, 0.3333, 0.2244], ["Si", 0.3333, 0.6667, 0.2244], ["Si", 0.3333, 0.1667, 0.2244], ["Si", 0.5, 0.5, 0.2244], ["Si", 0.6667, 0.8333, 0.2244], ["Si", 0.5, 1.0, 0.2244], ["Si", 0.6667, 0.3333, 0.2244], ["Si", 0.8333, 0.6667, 0.2244], ["Si", 0.8333, 0.1667, 0.2244], ["C", 0.1667, 0.6667, 0.2384], ["C", 0.3333, 0.0, 0.2384], ["C", 0.1667, 0.1667, 0.2384], ["C", 0.3333, 0.5, 0.2384], ["C", 0.5, 0.8333, 0.2384], ["C", 0.5, 0.3333, 0.2384], ["C", 0.6667, 0.6667, 0.2384], ["C", 0.8333, 0.0, 0.2384], ["C", 0.6667, 0.1667, 0.2384], ["C", 0.8333, 0.5, 0.2384], ["C", 0.0, 0.8333, 0.2384], ["C", 0.0, 0.3333, 0.2384], ["H", 0.1667, 0.6667, 0.2623], ["H", 0.3333, 0.0, 0.2623], ["H", 0.1667, 0.1667, 0.2623], ["H", 0.3333, 0.5, 0.2623], ["H", 0.5, 0.8333, 0.2623], ["H", 0.5, 0.3333, 0.2623], ["H", 0.6667, 0.6667, 0.2623], ["H", 0.8333, 0.0, 0.2623], ["H", 0.6667, 0.1667, 0.2623], ["H", 0.8333, 0.5, 0.2623], ["H", 0.0, 0.8333, 0.2623], ["H", 0.0, 0.3333, 0.2623], ["O", 0.01, 0.2049, 0.7388], ["O", 0.0741, 0.4712, 0.8043], ["Y", 0.532, 0.3025, 0.932], ["Zr", 0.8155, 0.6931, 0.7448], ["O", 0.2847, 0.4543, 0.7665], ["Y", 0.347, 0.7216, 0.8683], ["O", 0.171, 0.3499, 0.9625], ["Zr", 0.22, 0.2723, 0.7363], ["O", 0.0456, 0.5966, 0.7037], ["O", 0.8718, 0.4166, 0.8994], ["O", 0.7501, 0.3897, 0.8302], ["Zr", 0.3799, 0.1449, 0.7999], ["O", 0.1916, 0.1391, 0.7013], ["O", 0.8473, 0.177, 0.6464], ["O", 0.8777, 0.6226, 0.7847], ["O", 0.2788, 0.8884, 0.7031], ["O", 0.6608, 0.8272, 0.6475], ["O", 0.3662, 0.685, 0.7095], ["O", 0.6757, 0.7594, 0.7231], ["Zr", 0.6638, 0.4881, 0.8031], ["O", 0.1613, 0.3975, 0.7024], ["O", 0.1782, 0.9871, 0.8199], ["O", 0.9161, 0.95, 0.8434], ["O", 0.5259, 0.6366, 0.8883], ["O", 0.8168, 0.1567, 0.9611], ["Y", 0.6638, 0.1152, 0.6775], ["O", 0.1692, 0.8385, 0.9636], ["Y", 0.7772, 0.0142, 0.745], ["Y", 0.423, 0.4173, 0.8658], ["Zr", 0.096, 0.6674, 0.8032], ["O", 0.0173, 0.6849, 0.8443], ["O", 0.328, 0.1736, 0.9617], ["O", 0.1779, 0.8538, 0.6481], ["Y", 0.8213, 0.5465, 0.8699], ["O", 0.0042, 0.5086, 0.9645], ["O", 0.8189, 0.3091, 0.7036], ["O", 0.076, 0.0328, 0.9024], ["Zr", 0.8098, 0.8367, 0.677], ["Zr", 0.4796, 0.6228, 0.7438], ["O", 0.9057, 0.7571, 0.7043], ["O", 0.1865, 0.3507, 0.6467], ["O", 0.982, 0.9944, 0.6492], ["Zr", 0.7011, 0.7894, 0.865], ["O", 0.4814, 0.7886, 0.7682], ["Y", 0.0988, 0.8929, 0.8664], ["Y", 0.6475, 0.2049, 0.8676], ["O", 0.2073, 0.5866, 0.912], ["O", 0.5909, 0.0356, 0.7281], ["Zr", 0.1685, 0.1906, 0.9348], ["O", 0.4776, 0.0038, 0.6481], ["Y", 0.0286, 0.4405, 0.7363], ["Zr", 0.6534, 0.0054, 0.9326], ["Zr", 0.6544, 0.2732, 0.7364], ["O", 0.4172, 0.4492, 0.7152], ["Zr", 0.3477, 0.5058, 0.6766], ["Zr", 0.0211, 0.0195, 0.8008], ["Y", 0.85, 0.266, 0.8077], ["O", 0.5897, 0.3676, 0.8836], ["Zr", 0.1967, 0.708, 0.6753], ["O", 0.1737, 0.7009, 0.7601], ["Y", 0.8689, 0.8473, 0.933], ["O", 0.8389, 0.682, 0.9628], ["O", 0.4248, 0.3501, 0.8177], ["O", 0.6182, 0.5976, 0.7711], ["O", 0.6728, 0.8411, 0.9611], ["O", 0.8973, 0.901, 0.7675], ["O", 0.4906, 0.5051, 0.6477], ["O", 0.32, 0.5333, 0.8418], ["O", 0.8265, 0.305, 0.7615], ["O", 0.5907, 0.1313, 0.9123], ["O", 0.3282, 0.6741, 0.9652], ["Y", 0.8333, 0.5112, 0.6798], ["O", 0.6797, 0.3382, 0.9647], ["O", 0.6846, 0.3317, 0.6485], ["O", 0.2948, 0.7753, 0.8228], ["O", 0.7119, 0.0384, 0.7925], ["O", 0.0202, 0.2036, 0.8043], ["O", 0.2183, 0.1602, 0.7747], ["O", 0.8409, 0.1912, 0.8556], ["O", 0.5625, 0.2973, 0.7758], ["O", 0.4995, 0.0915, 0.8294], ["O", 0.7337, 0.488, 0.7269], ["O", 0.4821, 0.9776, 0.9628], ["O", 0.0342, 0.2524, 0.9109], ["Zr", 0.2222, 0.3878, 0.8107], ["Zr", 0.318, 0.0737, 0.6802], ["O", 0.3253, 0.656, 0.6479], ["O", 0.331, 0.1795, 0.6444], ["O", 0.4736, 0.822, 0.9152], ["O", 0.5671, 0.8559, 0.8463], ["O", 0.2478, 0.8522, 0.8931], ["Zr", 0.2918, 0.8077, 0.9344], ["Y", 0.4135, 0.5805, 0.9328], ["Y", 0.0165, 0.1937, 0.6783], ["O", 0.8589, 0.7509, 0.8886], ["O", 0.6717, 0.6086, 0.8402], ["O", 0.5095, 0.4939, 0.9628], ["O", 0.8215, 0.6756, 0.6479], ["O", 0.503, 0.1937, 0.7008], ["Zr", 0.3657, 0.8531, 0.7401], ["O", 0.0158, 0.0229, 0.9636], ["O", 0.8145, 0.0139, 0.6955], ["O", 0.3974, 0.9912, 0.7751], ["Zr", 0.013, 0.4204, 0.9269], ["Zr", 0.5084, 0.9202, 0.8069], ["Zr", 0.9816, 0.1388, 0.8717], ["O", 0.3462, 0.3471, 0.9131], ["O", 0.1761, 0.2499, 0.8521], ["O", 0.0186, 0.5393, 0.6477], ["O", 0.7727, 0.9548, 0.9002]]}, "structure_after_r2scan": {"lattice_angstrom": [[9.228, 5.328, 0.0], [-9.228, 5.328, 0.0], [0.0, 0.0, 44.884]], "sites_fractional": [["Si", 0.0011, 0.5064, 0.6108], ["Si", 0.1672, 0.8382, 0.6106], ["Si", 0.9949, 0.9966, 0.6116], ["Si", 0.1691, 0.3364, 0.6101], ["Si", 0.3321, 0.6648, 0.6103], ["Si", 0.3327, 0.1701, 0.609], ["Si", 0.5001, 0.5007, 0.6111], ["Si", 0.6635, 0.8327, 0.6111], ["Si", 0.4942, 0.0008, 0.6113], ["Si", 0.668, 0.3315, 0.6121], ["Si", 0.8287, 0.6654, 0.6109], ["Si", 0.8352, 0.1683, 0.6104], ["C", 0.1686, 0.6708, 0.5968], ["C", 0.3315, 0.0023, 0.596], ["C", 0.1621, 0.1656, 0.597], ["C", 0.3343, 0.501, 0.5962], ["C", 0.4973, 0.8339, 0.5978], ["C", 0.5024, 0.3356, 0.5971], ["C", 0.6647, 0.6673, 0.5967], ["C", 0.8315, 0.9993, 0.5968], ["C", 0.6654, 0.1647, 0.5972], ["C", 0.8322, 0.5007, 0.5971], ["C", 0.998, 0.8326, 0.5975], ["C", 0.0015, 0.3378, 0.5973], ["Si", 0.1671, 0.6675, 0.5546], ["Si", 0.3331, 0.0001, 0.5543], ["Si", 0.165, 0.166, 0.5546], ["Si", 0.3336, 0.5002, 0.5543], ["Si", 0.4996, 0.8335, 0.5549], ["Si", 0.5012, 0.3342, 0.5548], ["Si", 0.6662, 0.6665, 0.5547], ["Si", 0.8329, 0.9995, 0.5547], ["Si", 0.6662, 0.166, 0.5549], ["Si", 0.8328, 0.4999, 0.5549], ["Si", 0.9996, 0.8332, 0.5548], ["Si", 0.0002, 0.3343, 0.5548], ["C", 0.1667, 0.5, 0.5406], ["C", 0.3333, 0.8333, 0.5406], ["C", 0.1667, 1.0, 0.5406], ["C", 0.3333, 0.3333, 0.5406], ["C", 0.5, 0.6667, 0.5406], ["C", 0.5, 0.1667, 0.5406], ["C", 0.6667, 0.5, 0.5406], ["C", 0.8333, 0.8333, 0.5406], ["C", 0.6667, 1.0, 0.5406], ["C", 0.8333, 0.3333, 0.5406], ["C", 0.0, 0.6667, 0.5406], ["C", 0.0, 0.1667, 0.5406], ["Si", 0.1667, 0.5, 0.4984], ["Si", 0.3333, 0.8333, 0.4984], ["Si", 0.1667, 1.0, 0.4984], ["Si", 0.3333, 0.3333, 0.4984], ["Si", 0.5, 0.6667, 0.4984], ["Si", 0.5, 0.1667, 0.4984], ["Si", 0.6667, 0.5, 0.4984], ["Si", 0.8333, 0.8333, 0.4984], ["Si", 0.6667, 1.0, 0.4984], ["Si", 0.8333, 0.3333, 0.4984], ["Si", 0.0, 0.6667, 0.4984], ["Si", 0.0, 0.1667, 0.4984], ["C", 0.1667, 0.6667, 0.4843], ["C", 0.3333, 0.0, 0.4843], ["C", 0.1667, 0.1667, 0.4843], ["C", 0.3333, 0.5, 0.4843], ["C", 0.5, 0.8333, 0.4843], ["C", 0.5, 0.3333, 0.4843], ["C", 0.6667, 0.6667, 0.4843], ["C", 0.8333, 0.0, 0.4843], ["C", 0.6667, 0.1667, 0.4843], ["C", 0.8333, 0.5, 0.4843], ["C", 0.0, 0.8333, 0.4843], ["C", 0.0, 0.3333, 0.4843], ["Si", 0.1667, 0.6667, 0.4423], ["Si", 0.3333, 0.0, 0.4423], ["Si", 0.1667, 0.1667, 0.4423], ["Si", 0.3333, 0.5, 0.4423], ["Si", 0.5, 0.8333, 0.4423], ["Si", 0.5, 0.3333, 0.4423], ["Si", 0.6667, 0.6667, 0.4423], ["Si", 0.8333, 0.0, 0.4423], ["Si", 0.6667, 0.1667, 0.4423], ["Si", 0.8333, 0.5, 0.4423], ["Si", 0.0, 0.8333, 0.4423], ["Si", 0.0, 0.3333, 0.4423], ["C", 1.0, 0.5, 0.4284], ["C", 0.1667, 0.8333, 0.4284], ["C", 0.0, 0.0, 0.4284], ["C", 0.1667, 0.3333, 0.4284], ["C", 0.3333, 0.6667, 0.4284], ["C", 0.3333, 0.1667, 0.4284], ["C", 0.5, 0.5, 0.4284], ["C", 0.6667, 0.8333, 0.4284], ["C", 0.5, 1.0, 0.4284], ["C", 0.6667, 0.3333, 0.4284], ["C", 0.8333, 0.6667, 0.4284], ["C", 0.8333, 0.1667, 0.4284], ["Si", 1.0, 0.5, 0.3862], ["Si", 0.1667, 0.8333, 0.3862], ["Si", 0.0, 0.0, 0.3862], ["Si", 0.1667, 0.3333, 0.3862], ["Si", 0.3333, 0.6667, 0.3862], ["Si", 0.3333, 0.1667, 0.3862], ["Si", 0.5, 0.5, 0.3862], ["Si", 0.6667, 0.8333, 0.3862], ["Si", 0.5, 1.0, 0.3862], ["Si", 0.6667, 0.3333, 0.3862], ["Si", 0.8333, 0.6667, 0.3862], ["Si", 0.8333, 0.1667, 0.3862], ["C", 0.1667, 0.6667, 0.3721], ["C", 0.3333, 0.0, 0.3721], ["C", 0.1667, 0.1667, 0.3721], ["C", 0.3333, 0.5, 0.3721], ["C", 0.5, 0.8333, 0.3721], ["C", 0.5, 0.3333, 0.3721], ["C", 0.6667, 0.6667, 0.3721], ["C", 0.8333, 0.0, 0.3721], ["C", 0.6667, 0.1667, 0.3721], ["C", 0.8333, 0.5, 0.3721], ["C", 0.0, 0.8333, 0.3721], ["C", 0.0, 0.3333, 0.3721], ["H", 0.1667, 0.6667, 0.3483], ["H", 0.3333, 0.0, 0.3483], ["H", 0.1667, 0.1667, 0.3483], ["H", 0.3333, 0.5, 0.3483], ["H", 0.5, 0.8333, 0.3483], ["H", 0.5, 0.3333, 0.3483], ["H", 0.6667, 0.6667, 0.3483], ["H", 0.8333, 0.0, 0.3483], ["H", 0.6667, 0.1667, 0.3483], ["H", 0.8333, 0.5, 0.3483], ["H", 0.0, 0.8333, 0.3483], ["H", 0.0, 0.3333, 0.3483], ["Si", 0.0002, 0.5014, 0.0003], ["Si", 0.1654, 0.833, 0.0], ["Si", 0.0022, 0.0018, 0.0006], ["Si", 0.1673, 0.3361, 0.9995], ["Si", 0.3329, 0.6658, 0.0017], ["Si", 0.3341, 0.1662, 0.9996], ["Si", 0.5039, 0.4972, 0.9995], ["Si", 0.6682, 0.8315, 0.9992], ["Si", 0.4966, 0.9947, 0.9997], ["Si", 0.6704, 0.3333, 0.0002], ["Si", 0.8339, 0.6656, 0.9991], ["Si", 0.8307, 0.1646, 0.9978], ["C", 0.1666, 0.6672, 0.0145], ["C", 0.333, 0.9996, 0.0134], ["C", 0.1687, 0.1692, 0.0135], ["C", 0.3353, 0.4991, 0.0136], ["C", 0.5018, 0.832, 0.014], ["C", 0.501, 0.3309, 0.0138], ["C", 0.6673, 0.6659, 0.0135], ["C", 0.8337, 0.0, 0.013], ["C", 0.6653, 0.1627, 0.0132], ["C", 0.8347, 0.5008, 0.0142], ["C", 0.0003, 0.8341, 0.0137], ["C", 0.9984, 0.3316, 0.0128], ["Si", 0.1662, 0.6668, 0.0562], ["Si", 0.3335, 0.0002, 0.0559], ["Si", 0.1672, 0.1674, 0.0559], ["Si", 0.3337, 0.4995, 0.0559], ["Si", 0.5008, 0.8332, 0.056], ["Si", 0.5, 0.3327, 0.0559], ["Si", 0.6667, 0.6666, 0.0557], ["Si", 0.8331, 0.0, 0.0556], ["Si", 0.6664, 0.1656, 0.0556], ["Si", 0.8336, 0.5004, 0.056], ["Si", 0.9999, 0.8332, 0.0559], ["Si", 0.9991, 0.3324, 0.0555], ["C", 0.1667, 0.5, 0.07], ["C", 0.3333, 0.8333, 0.07], ["C", 0.1667, 1.0, 0.07], ["C", 0.3333, 0.3333, 0.07], ["C", 0.5, 0.6667, 0.07], ["C", 0.5, 0.1667, 0.07], ["C", 0.6667, 0.5, 0.07], ["C", 0.8333, 0.8333, 0.07], ["C", 0.6667, 1.0, 0.07], ["C", 0.8333, 0.3333, 0.07], ["C", 0.0, 0.6667, 0.07], ["C", 0.0, 0.1667, 0.07], ["Si", 0.1667, 0.5, 0.1122], ["Si", 0.3333, 0.8333, 0.1122], ["Si", 0.1667, 1.0, 0.1122], ["Si", 0.3333, 0.3333, 0.1122], ["Si", 0.5, 0.6667, 0.1122], ["Si", 0.5, 0.1667, 0.1122], ["Si", 0.6667, 0.5, 0.1122], ["Si", 0.8333, 0.8333, 0.1122], ["Si", 0.6667, 1.0, 0.1122], ["Si", 0.8333, 0.3333, 0.1122], ["Si", 0.0, 0.6667, 0.1122], ["Si", 0.0, 0.1667, 0.1122], ["C", 0.1667, 0.6667, 0.1262], ["C", 0.3333, 0.0, 0.1262], ["C", 0.1667, 0.1667, 0.1262], ["C", 0.3333, 0.5, 0.1262], ["C", 0.5, 0.8333, 0.1262], ["C", 0.5, 0.3333, 0.1262], ["C", 0.6667, 0.6667, 0.1262], ["C", 0.8333, 0.0, 0.1262], ["C", 0.6667, 0.1667, 0.1262], ["C", 0.8333, 0.5, 0.1262], ["C", 0.0, 0.8333, 0.1262], ["C", 0.0, 0.3333, 0.1262], ["Si", 0.1667, 0.6667, 0.1683], ["Si", 0.3333, 0.0, 0.1683], ["Si", 0.1667, 0.1667, 0.1683], ["Si", 0.3333, 0.5, 0.1683], ["Si", 0.5, 0.8333, 0.1683], ["Si", 0.5, 0.3333, 0.1683], ["Si", 0.6667, 0.6667, 0.1683], ["Si", 0.8333, 0.0, 0.1683], ["Si", 0.6667, 0.1667, 0.1683], ["Si", 0.8333, 0.5, 0.1683], ["Si", 0.0, 0.8333, 0.1683], ["Si", 0.0, 0.3333, 0.1683], ["C", 1.0, 0.5, 0.1822], ["C", 0.1667, 0.8333, 0.1822], ["C", 0.0, 0.0, 0.1822], ["C", 0.1667, 0.3333, 0.1822], ["C", 0.3333, 0.6667, 0.1822], ["C", 0.3333, 0.1667, 0.1822], ["C", 0.5, 0.5, 0.1822], ["C", 0.6667, 0.8333, 0.1822], ["C", 0.5, 1.0, 0.1822], ["C", 0.6667, 0.3333, 0.1822], ["C", 0.8333, 0.6667, 0.1822], ["C", 0.8333, 0.1667, 0.1822], ["Si", 1.0, 0.5, 0.2244], ["Si", 0.1667, 0.8333, 0.2244], ["Si", 0.0, 0.0, 0.2244], ["Si", 0.1667, 0.3333, 0.2244], ["Si", 0.3333, 0.6667, 0.2244], ["Si", 0.3333, 0.1667, 0.2244], ["Si", 0.5, 0.5, 0.2244], ["Si", 0.6667, 0.8333, 0.2244], ["Si", 0.5, 1.0, 0.2244], ["Si", 0.6667, 0.3333, 0.2244], ["Si", 0.8333, 0.6667, 0.2244], ["Si", 0.8333, 0.1667, 0.2244], ["C", 0.1667, 0.6667, 0.2384], ["C", 0.3333, 0.0, 0.2384], ["C", 0.1667, 0.1667, 0.2384], ["C", 0.3333, 0.5, 0.2384], ["C", 0.5, 0.8333, 0.2384], ["C", 0.5, 0.3333, 0.2384], ["C", 0.6667, 0.6667, 0.2384], ["C", 0.8333, 0.0, 0.2384], ["C", 0.6667, 0.1667, 0.2384], ["C", 0.8333, 0.5, 0.2384], ["C", 0.0, 0.8333, 0.2384], ["C", 0.0, 0.3333, 0.2384], ["H", 0.1667, 0.6667, 0.2623], ["H", 0.3333, 0.0, 0.2623], ["H", 0.1667, 0.1667, 0.2623], ["H", 0.3333, 0.5, 0.2623], ["H", 0.5, 0.8333, 0.2623], ["H", 0.5, 0.3333, 0.2623], ["H", 0.6667, 0.6667, 0.2623], ["H", 0.8333, 0.0, 0.2623], ["H", 0.6667, 0.1667, 0.2623], ["H", 0.8333, 0.5, 0.2623], ["H", 0.0, 0.8333, 0.2623], ["H", 0.0, 0.3333, 0.2623], ["O", 0.0086, 0.1832, 0.7387], ["O", 0.0728, 0.4507, 0.8042], ["Y", 0.529, 0.285, 0.9319], ["Zr", 0.8155, 0.6747, 0.7446], ["O", 0.2879, 0.4338, 0.7668], ["Y", 0.3438, 0.7012, 0.8689], ["O", 0.169, 0.3413, 0.962], ["Zr", 0.2184, 0.2528, 0.7361], ["O", 0.0435, 0.5789, 0.7035], ["O", 0.8694, 0.3947, 0.8993], ["O", 0.7494, 0.3702, 0.8303], ["Zr", 0.379, 0.1243, 0.7999], ["O", 0.1944, 0.1223, 0.7012], ["O", 0.8481, 0.1704, 0.6467], ["O", 0.8765, 0.5997, 0.7843], ["O", 0.2808, 0.8732, 0.7027], ["O", 0.6623, 0.8289, 0.6477], ["O", 0.3676, 0.6668, 0.7097], ["O", 0.675, 0.7404, 0.7228], ["Zr", 0.6625, 0.4678, 0.8031], ["O", 0.1608, 0.3792, 0.7033], ["O", 0.1769, 0.9665, 0.8201], ["O", 0.9142, 0.9302, 0.8436], ["O", 0.5222, 0.62, 0.8882], ["O", 0.8196, 0.1561, 0.9605], ["Y", 0.6635, 0.0918, 0.6778], ["O", 0.1697, 0.8331, 0.9633], ["Y", 0.7766, 0.994, 0.7455], ["Y", 0.4231, 0.4004, 0.8657], ["Zr", 0.0947, 0.6472, 0.8031], ["O", 0.014, 0.6658, 0.844], ["O", 0.3277, 0.1668, 0.9621], ["O", 0.1774, 0.8483, 0.6479], ["Y", 0.8202, 0.5273, 0.8702], ["O", 0.0058, 0.5047, 0.964], ["O", 0.8169, 0.2912, 0.7032], ["O", 0.076, 0.0159, 0.9029], ["Zr", 0.8068, 0.8211, 0.6767], ["Zr", 0.478, 0.6016, 0.744], ["O", 0.9036, 0.7396, 0.7038], ["O", 0.1833, 0.345, 0.647], ["O", 0.9792, 0.9838, 0.649], ["Zr", 0.6999, 0.7706, 0.8651], ["O", 0.4798, 0.7684, 0.7682], ["Y", 0.0949, 0.8731, 0.8664], ["Y", 0.6474, 0.1866, 0.8675], ["O", 0.2014, 0.5662, 0.9125], ["O", 0.5899, 0.0146, 0.7282], ["Zr", 0.1663, 0.1764, 0.935], ["O", 0.4773, 0.0011, 0.6479], ["Y", 0.0253, 0.4217, 0.7359], ["Zr", 0.6506, 0.9909, 0.9331], ["Zr", 0.6537, 0.2536, 0.7362], ["O", 0.4162, 0.4324, 0.7145], ["Zr", 0.3462, 0.4959, 0.6769], ["Zr", 0.021, 0.9992, 0.8009], ["Y", 0.8484, 0.2458, 0.8074], ["O", 0.5883, 0.3491, 0.8834], ["Zr", 0.1883, 0.696, 0.6744], ["O", 0.1727, 0.6816, 0.7601], ["Y", 0.8685, 0.8352, 0.9332], ["O", 0.8371, 0.6743, 0.9633], ["O", 0.4261, 0.3305, 0.8177], ["O", 0.619, 0.578, 0.7709], ["O", 0.6757, 0.8387, 0.9617], ["O", 0.8966, 0.8796, 0.7678], ["O", 0.4912, 0.5048, 0.6478], ["O", 0.3158, 0.5121, 0.8421], ["O", 0.8254, 0.2816, 0.761], ["O", 0.5868, 0.115, 0.9121], ["O", 0.3285, 0.6645, 0.9652], ["Y", 0.8272, 0.4938, 0.6797], ["O", 0.6786, 0.3335, 0.9645], ["O", 0.6819, 0.3267, 0.648], ["O", 0.2926, 0.7537, 0.823], ["O", 0.7093, 0.018, 0.7926], ["O", 0.0185, 0.1827, 0.8039], ["O", 0.2176, 0.1387, 0.7746], ["O", 0.8409, 0.1728, 0.8552], ["O", 0.5632, 0.2766, 0.7759], ["O", 0.4984, 0.0706, 0.8295], ["O", 0.7331, 0.4689, 0.727], ["O", 0.4822, 0.9708, 0.9628], ["O", 0.0324, 0.2349, 0.9106], ["Zr", 0.2197, 0.3673, 0.8109], ["Zr", 0.3227, 0.0605, 0.6791], ["O", 0.3218, 0.6496, 0.6481], ["O", 0.3297, 0.1741, 0.6449], ["O", 0.4707, 0.8078, 0.9153], ["O", 0.565, 0.8339, 0.8458], ["O", 0.2415, 0.8303, 0.8931], ["Zr", 0.2872, 0.7911, 0.9349], ["Y", 0.405, 0.5611, 0.9327], ["Y", 0.0169, 0.1789, 0.6781], ["O", 0.8562, 0.7315, 0.8891], ["O", 0.6704, 0.5896, 0.8403], ["O", 0.5073, 0.4883, 0.9631], ["O", 0.8183, 0.6658, 0.6476], ["O", 0.5066, 0.1757, 0.7006], ["Zr", 0.3656, 0.8342, 0.7398], ["O", 0.0127, 0.0141, 0.9636], ["O", 0.8156, 0.9995, 0.6959], ["O", 0.3945, 0.971, 0.7748], ["Zr", 0.006, 0.3984, 0.9283], ["Zr", 0.5056, 0.8988, 0.807], ["Zr", 0.9797, 0.1198, 0.8719], ["O", 0.3451, 0.3306, 0.9128], ["O", 0.1743, 0.2286, 0.8518], ["O", 0.0133, 0.5342, 0.6472], ["O", 0.7706, 0.9388, 0.9]]}, "definitions": "The barrier for holes is the channel's valence edge less the insulator's, and that for electrons is the insulator's conduction edge less the channel's. By our own rule, the glass's valence edge passes over one filled level for every 20 anions, which in oxides usually puts it 0.2 to 0.7 eV under the highest, and with nitrogen can put it further. Its conduction edge passes over up to as many empty levels that are spread over fewer than ten atoms.", "run_times": ["r²SCAN and HSE06 on the channel's crystal (8 atoms): 8 s on 16 vCPUs (Intel Xeon).", "melt, quench and vibrations of the glass with PET-MAD, 6 runs (98 atoms): 1,517 to 1,562 s each on 4 vCPUs (AMD EPYC).", "r²SCAN relaxation of the glass in the DFT code, 6 runs (98 atoms): 111 to 409 s each on 16 vCPUs (AMD EPYC).", "levels of the glass in the DFT code, once with HSE06 and twice with dielectric-dependent PBE0, 6 runs (98 atoms): 197 to 481 s each on 16 vCPUs (AMD EPYC, Intel Xeon).", "melt and quench of the insulator on the channel with PET-MAD, 10 runs (278 atoms): 1,093 to 1,462 s each on 16 vCPUs (AMD EPYC).", "r²SCAN relaxation of the stack in the DFT code, 10 runs (374 atoms): 188 to 637 s each on 16 vCPUs (AMD EPYC, Intel Xeon)."]}